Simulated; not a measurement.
{"formula": "HgGa2Te4", "space_group": "I-4", "property": "Seebeck coefficient against doping and temperature", "of": {"carriers": "holes"}, "method": {"name": "Boltzmann equation at a constant relaxation time, on r²SCAN's bands with spin–orbit coupling and without rVV10", "program": "The DFT code and BoltzTraP2 26.3.1", "known_error": "In our tests on 18 doped crystals with gaps under 1 eV in r²SCAN, it missed 76 measured coefficients by 24 μV/K in the median, and nine in ten by under 100."}, "notes": ["BoltzTraP2 interpolated the bands from 269 k-points that symmetry leaves distinct, and misses further points near the edges by about 1 meV.", "Each mass is that of one parabolic band with as many holes and the same conductivity or Seebeck coefficient. Those are of the holes alone, and count the undoped crystal's own among them.", "The values without an axis are for grains of all orientations side by side.", "While one sign of carrier conducts, the coefficient depends on how the relaxation time changes with energy, and not on its length. The second set of values has scattering in proportion to the density of states, which in doped crystals missed measurements by more, nearly always falling short, and sometimes had the wrong sign.", "Doping only moves the Fermi level in the static crystal's bands, which is crude at 10²¹ per cm³. Phonon drag and polarons are left out, and whether the crystal can be so doped or so heated isn't calculated.", "The remaining notes are on the crystal's structure and ground state.", "Without spin–orbit coupling, a narrow gap in r²SCAN+rVV10 of a compound of Sb, Te, Hg or Tl can be too wide as well as too narrow.", "With spin–orbit coupling a gap in r²SCAN+rVV10 is usually too narrow, so it needn't be nearer the real one than the gap without."], "caution": "Some of these results are doubtful; see the notes after them.", "values": {"net_doping_per_cm3": [1e+18, 1e+19, 1e+20, 1e+21], "seebeck_coefficient_microvolt_per_K": {"300 K": [338, 178, 102, 38], "600 K": [515, 327, 181, 73], "900 K": [530, 417, 241, 103]}, "seebeck_coefficient_with_scattering_by_density_of_states_microvolt_per_K": {"300 K": [233, 66, 27, 12], "600 K": [368, 181, 63, 24], "900 K": [390, 267, 112, 35]}, "seebeck_coefficient_by_axis_microvolt_per_K": {"a": {"300 K": [327, 168, 98, 38], "600 K": [504, 318, 177, 71], "900 K": [520, 410, 237, 98]}, "c": {"300 K": [378, 213, 109, 39], "600 K": [543, 352, 189, 77], "900 K": [553, 433, 251, 111]}}, "conductivity_over_relaxation_time_1e18_per_ohm_m_s": {"300 K": [0.081, 0.66, 4.4, 35], "600 K": [0.052, 0.5, 4.2, 34], "900 K": [0.046, 0.42, 3.9, 32]}, "conductivity_over_relaxation_time_by_axis_1e18_per_ohm_m_s": {"a": {"300 K": [0.096, 0.75, 4.5, 36], "600 K": [0.057, 0.54, 4.4, 34], "900 K": [0.048, 0.44, 4.0, 32]}, "c": {"300 K": [0.05, 0.47, 4.1, 35], "600 K": [0.043, 0.42, 4.0, 34], "900 K": [0.042, 0.39, 3.8, 33]}}, "undoped_seebeck_coefficient_microvolt_per_K": {"600 K": -396, "900 K": -296}, "undoped_seebeck_coefficient_with_scattering_by_density_of_states_microvolt_per_K": {"600 K": -264, "900 K": -278}, "undoped_seebeck_coefficient_by_axis_microvolt_per_K": {"a": {"600 K": -393, "900 K": -312}, "c": {"600 K": -403, "900 K": -258}}, "undoped_conductivity_over_relaxation_time_1e18_per_ohm_m_s": {"600 K": 0.00058, "900 K": 0.023}, "undoped_conductivity_over_relaxation_time_by_axis_1e18_per_ohm_m_s": {"a": {"600 K": 0.00063, "900 K": 0.025}, "c": {"600 K": 0.00049, "900 K": 0.02}}, "undoped_carriers_of_each_sign_per_cm3": {"600 K": 3300000000000000.0, "900 K": 1.5e+17}, "fermi_level_below_the_valence_band_top_eV": {"300 K": [-0.03, 0.04, 0.15, 0.39], "600 K": [-0.15, -0.03, 0.12, 0.38], "900 K": [-0.31, -0.13, 0.07, 0.36]}, "conductivity_mass_in_electron_masses": {"300 K": [0.35, 0.43, 0.64, 0.8], "600 K": [0.54, 0.57, 0.67, 0.82], "900 K": [0.66, 0.67, 0.71, 0.87]}, "seebeck_mass_in_electron_masses": {"300 K": [0.3, 0.37, 0.79, 1.3], "600 K": [0.59, 0.63, 0.87, 1.3], "900 K": [0.84, 0.86, 0.98, 1.2]}, "highest_power_factor_over_relaxation_time_1e10_W_per_m_K2_s": {"300 K": 5.5, "600 K": 19, "900 K": 35}, "doping_at_that_power_factor_per_cm3": {"300 K": 5e+20, "600 K": 6e+20, "900 K": 7e+20}, "seebeck_coefficient_at_that_power_factor_microvolt_per_K": {"300 K": 53, "600 K": 93, "900 K": 123}, "with_a_coefficient_of_at_least_100_microvolt_per_K": {"highest_power_factor_over_relaxation_time_1e10_W_per_m_K2_s": {"300 K": 4.6, "600 K": 19}, "doping_at_that_power_factor_per_cm3": {"300 K": 1e+20, "600 K": 5e+20}, "seebeck_coefficient_at_that_power_factor_microvolt_per_K": {"300 K": 100, "600 K": 101}}, "gap_of_these_bands_eV": 0.9}, "structure": {"cell": {"a": 6.147, "c": 11.787}, "sites": [["Hg", "2a", 0, 0, 0], ["Ga", "2b", 0, 0, 0.5], ["Ga", "2c", 0, 0.5, 0.25], ["Te", "8g", 0.2223, 0.2491, 0.6392]], "relaxed_in": "r²SCAN+rVV10", "starting_structure": "a calculated one from the Materials Project"}, "ground_state": {"method": "r²SCAN+rVV10", "program": "dft", "energy_above_hull_meV_per_atom": 0, "magnetic_order": "none"}, "notes_on_the_results": {"notes": ["The undoped crystal's own electrons and holes change the coefficient by 10 μV/K or more up to 10¹⁸ per cm³ at 900 K, and the second set's often at heavier doping and lower temperature too. Those values hang on the gap, and on giving electrons and holes the same relaxation time. r²SCAN usually makes a gap too narrow. HSE06 gives these bands a gap of 1.25 eV.", "The bands have a gap of 0.90 eV, against a gap of 1.17 eV without spin–orbit coupling.", "Within 0.3 eV of their top, the valence bands have maxima at Γ (one valley) and at Γ (one valley, 0.16 eV lower).", "The undoped values hang on the gap, and the coefficient above all on the assumption that electrons and holes have the same relaxation time. At 600 K they hold only for a perfect crystal, since a real one's defects can outnumber so few carriers. At 300 K the gap is too wide for the sums to give them.", "The highest power factor is sought among the dopings of 10¹⁷ to 10²¹ per cm³ that give the coefficient the carriers' own sign, and leave the Fermi level within 0.5 eV of the gap. At 300 and 600 K its coefficient is under 100 μV/K in size, so the carriers' own conduction of heat would leave a poor thermoelectric."]}, "run_times": {"this_property": ["r²SCAN single point, 2 runs (7 atoms): 12 s (4×4×4 k-mesh) and 20 s (200 k-points) on 4 vCPUs (AMD EPYC).", "r²SCAN single point with band energies, 2 runs (7 atoms, 4×4×4 k-mesh): 15 s (bands at 24 k-points) and 21 s (bands at 62 k-points) on 4 vCPUs (AMD EPYC).", "r²SCAN+SOC single point with band energies, 4 runs (7 atoms, 4×4×4 k-mesh): from 23 s (bands at 34 k-points) to 54 s (bands at 58 k-points) on 16 vCPUs (Intel Xeon), summing to 2.5 min.", "BoltzTraP2, band interpolation and Boltzmann transport (7 atoms, 12 bands, 269 irreducible k-points): 11 s on 4 vCPUs (AMD EPYC).", "BoltzTraP2, band interpolation and search for valleys (7 atoms, 12 bands, 269 irreducible k-points): 8 s on 4 vCPUs (AMD EPYC).", "Together these used 47 vCPU-minutes."]}}